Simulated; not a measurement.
{"material": "Pt₇Cu on Ge(001)", "family": "metallic compounds on silicon and germanium", "design": {"semiconductor": "Ge", "face": "(001)", "contact": "Pt7Cu"}, "name": "Pt₇Cu on Ge(001)", "semiconductor": "Ge", "semiconductor_face": "(001)", "contact": "Pt7Cu", "contact_structure": "relaxed from COD 9017665", "contact_space_group": "Fm-3m", "spin": "none, so any magnetic order is left out", "terminating_element": null, "segregated_element": null, "method": "Periodic cells of alternating semiconductor and contact, each with two interfaces and its own orientation of the contact, which takes the strain. The learned potential PET-MAD chose each cell's endings and arrangement. Our DFT code then relaxed all but the semiconductor's middle in r²SCAN (PAW, 480 eV). A barrier joins r²SCAN's Fermi level to the bulk's HSE06 band edges through the electrostatic potential in that middle, with spin–orbit coupling in the valence edge. It and the interface energy are means of the cell's two interfaces. The interface energy is against the bulk semiconductor and the strained contact, whose strain energy is the learned potential's, at the chemical potentials given, and against the pure element for any added atoms. A relaxation has settled once its forces are under 0.12 eV/Å and the next step promises under 0.03 eV, or once they are under 0.35 eV/Å and two steps have gained under 0.03 eV.", "check_against_measurements": {"summary": "This method failed its comparison with measurements on such contacts. Against published barriers of 12 compound contacts on Si and Ge, half of them sputtered nitrides and most with one reading, it was 0.30 eV off (root mean square). The difference between two contacts was 0.36 eV off, which is worse than the 0.26 eV of predicting none, and had the right sign in only 7 of 18 pairs that differ by 0.2 eV or more. Three of the nitrides, including the worst miss, had an amorphous layer at the interface, which the calculation lacks, but it fails without them too. SiGe and interface energies are unchecked. So these values are this method's, and aren't known to be a real contact's.", "properties": {}}, "known_limit": "In the comparison with measurements, six of the seven contacts on Ge whose electron barriers were calculated under 0.35 eV measure 0.49 to 0.60 eV. So a low calculated electron barrier on Ge, or a high one for holes, is probably not a real contact's.", "notes": ["every interface is clean and at 0 K; the search lets the outer 3 to 4 Å of each crystal mix, which for a reactive metal can take up most or all of the contact, as that may be only 11 Å thick", "the search is short and can miss the lowest arrangement, and the barriers have no image lowering or band bending", "the k-mesh is shifted to leave out the zone's centre, so states at a band's very edge aren't sampled; a negative barrier means that the Fermi level lies in the band, and its size is rough", "VASP supplied the band edges' small steps from the k-mesh to the true extrema, and the spin–orbit shift"], "caution": "Some of these results are doubtful; see the notes after them.", "electron_barrier_eV": 0.8, "hole_barrier_eV": -0.15, "hse06_band_gap_eV": 0.65, "interface_energy_J_per_m2": -1.02, "values_are": "means over the cells", "cells_without_a_result": 0, "barrier_standard_error_eV": 0.14, "barrier_standard_error_is": "from the 0.14 eV by which such a contact's cells usually scatter", "chemical_potentials_against_the_elements_eV": {"Ge": 0.0, "Pt": -0.05, "Cu": -0.36}, "cells": [{"contact_face": "(111)", "contact_strains_percent": [2.8, -1.1], "area_angstrom2": 80.5, "formula": "Cu9Ge84Pt78", "electron_barrier_eV": 0.8, "hole_barrier_eV": -0.15, "interface_energy_J_per_m2": -1.02, "depth_of_the_deepest_atom_whose_bonding_differs_from_the_bulks_angstrom": 4.3, "k_mesh": [6, 2, 1], "largest_force_eV_per_angstrom": 0.065, "relaxation_settled": true, "thickest_mixed_layer_angstrom": 4.8, "contact_atoms": 87, "contact_atoms_over_3.6_angstrom_from_the_semiconductors": 37, "structure_from_the_learned_potential": {"lattice_angstrom": [[4.013, 4.013, 0.0], [-12.04, 8.027, 0.0], [-5.651, 1.249, 39.706]], "species": ["Cu", "Pt", "Pt", "Pt", "Pt", "Pt", "Cu", "Pt", "Pt", "Cu", "Pt", "Pt", "Ge", "Ge", "Ge", "Pt", "Pt", "Ge", "Pt", "Pt", "Pt", "Ge", "Pt", "Pt", "Pt", "Pt", "Ge", "Pt", "Ge", "Ge", "Ge", "Pt", "Ge", "Ge", "Ge", "Ge", "Pt", "Ge", "Pt", "Ge", "Ge", "Ge", "Ge", "Ge", "Ge", "Ge", "Ge", "Ge", "Ge", "Ge", "Ge", "Ge", "Ge", "Ge", "Ge", "Ge", "Ge", "Ge", "Ge", "Ge", "Ge", "Ge", "Ge", "Ge", "Ge", "Ge", "Ge", "Ge", "Ge", "Ge", "Ge", "Ge", "Ge", "Ge", "Ge", "Ge", "Ge", "Ge", "Ge", "Ge", "Ge", "Ge", "Ge", "Ge", "Ge", "Ge", "Ge", "Ge", "Ge", "Ge", "Ge", "Ge", "Ge", "Ge", "Ge", "Ge", "Ge", "Ge", "Pt", "Pt", "Ge", "Pt", "Ge", "Ge", "Pt", "Ge", "Ge", "Pt", "Ge", "Pt", "Pt", "Pt", "Pt", "Pt", "Pt", "Pt", "Pt", "Ge", "Pt", "Ge", "Ge", "Ge", "Ge", "Pt", "Pt", "Pt", "Pt", "Pt", "Cu", "Pt", "Pt", "Pt", "Pt", "Cu", "Cu", "Pt", "Pt", "Pt", "Pt", "Pt", "Pt", "Pt", "Pt", "Pt", "Pt", "Pt", "Pt", "Cu", "Cu", "Cu", "Pt", "Pt", "Pt", "Pt", "Pt", "Pt", "Pt", "Pt", "Pt", "Pt", "Pt", "Pt", "Pt", "Pt", "Pt", "Pt", "Pt", "Pt", "Pt", "Pt", "Pt"], "cartesian_positions_angstrom": [[-7.45, 4.767, -13.941], [-6.14, 9.469, -13.874], [-10.753, 8.108, -13.897], [0.704, 2.717, -13.884], [-5.491, 6.779, -13.962], [-1.356, 0.675, -13.898], [-2.144, 3.442, -13.915], [-4.784, 4.146, -13.892], [-8.146, 7.438, -13.78], [-8.803, 10.045, -14.009], [-2.808, 6.158, -13.651], [-0.193, 5.344, -13.744], [-8.72, 6.014, -11.806], [-0.379, 3.65, -11.908], [-4.495, 3.004, -11.856], [-2.303, 1.909, -11.78], [-7.599, 10.515, -11.766], [-4.368, 6.752, -11.803], [0.383, 1.211, -11.589], [-6.274, 5.178, -11.56], [-6.486, 8.021, -11.545], [-9.448, 9.372, -10.623], [-8.529, 7.308, -9.572], [-2.414, 6.653, -10.459], [3.102, 3.54, -9.465], [0.1, 3.886, -9.437], [-1.268, 1.893, -9.533], [-3.66, 2.612, -9.486], [-6.125, 5.899, -9.198], [-6.777, 10.557, -9.405], [-2.319, 4.606, -9.099], [-6.056, 8.356, -8.76], [-4.019, 8.995, -7.698], [-5.717, 3.475, -8.198], [-7.978, 8.217, -7.228], [3.103, 4.01, -7.05], [-3.944, 6.55, -7.995], [0.542, 3.982, -7.017], [-3.68, 3.949, -7.059], [-0.029, 1.963, -5.728], [-8.0, 6.277, -5.654], [-8.081, 10.142, -5.715], [0.035, 6.022, -5.682], [-4.004, 5.866, -5.652], [-6.02, 10.033, -4.257], [-2.007, 6.02, -4.257], [-6.02, 6.02, -4.257], [2.007, 2.007, -4.257], [-2.007, 2.007, -4.257], [-10.033, 8.027, -2.838], [-2.007, 8.027, -2.838], [-6.02, 8.027, -2.838], [2.007, 4.013, -2.838], [-2.007, 4.013, -2.838], [-4.013, 8.027, -1.419], [0.0, 4.013, -1.419], [-4.013, 4.013, -1.419], [-8.027, 8.027, -1.419], [4.013, 4.013, -1.419], [-8.027, 6.02, 0.0], [0.0, 6.02, 0.0], [-4.013, 6.02, 0.0], [-8.027, 10.033, 0.0], [0.0, 2.007, 0.0], [-2.007, 6.02, 1.419], [2.007, 2.007, 1.419], [-2.007, 2.007, 1.419], [-6.02, 6.02, 1.419], [-6.02, 10.033, 1.419], [-2.007, 8.027, 2.838], [2.007, 4.013, 2.838], [-2.007, 4.013, 2.838], [-6.02, 8.027, 2.838], [-10.033, 8.027, 2.838], [0.0, 4.013, 4.257], [-8.027, 8.027, 4.257], [4.013, 4.013, 4.257], [-4.013, 4.013, 4.257], [-4.013, 8.027, 4.257], [-0.034, 6.019, 5.697], [-8.026, 10.04, 5.688], [0.015, 2.01, 5.659], [-4.042, 6.02, 5.686], [-8.003, 6.004, 5.704], [-1.989, 2.034, 7.051], [-10.042, 10.019, 7.11], [-6.009, 10.03, 7.115], [-2.067, 5.975, 7.126], [-6.008, 5.954, 7.176], [1.989, 4.052, 8.451], [-6.05, 8.02, 8.531], [-10.045, 8.018, 8.552], [-5.859, 3.903, 8.635], [-2.076, 3.944, 8.624], [0.012, 4.791, 9.803], [-4.008, 7.996, 9.87], [-0.066, 0.146, 9.89], [-8.039, 8.277, 10.007], [-3.944, 3.343, 10.234], [-0.033, 2.425, 10.678], [-3.798, 5.688, 10.821], [-8.13, 10.295, 11.356], [-1.675, 6.357, 11.867], [-2.084, 2.784, 11.89], [-4.097, 8.993, 12.075], [1.694, 2.304, 12.308], [-5.544, 7.068, 12.352], [-7.877, 7.73, 12.433], [-6.028, 10.517, 12.463], [-0.152, 4.521, 12.47], [-5.195, 4.625, 12.776], [-10.102, 8.58, 14.029], [-2.434, 2.147, 14.187], [-7.742, 10.147, 14.282], [-1.558, 6.215, 14.344], [1.695, 3.311, 14.527], [-4.595, 6.77, 14.631], [-6.879, 4.561, 14.593], [-8.848, 6.043, 14.632], [-3.519, 4.433, 14.74], [-0.335, 0.774, 14.797], [-6.946, 7.82, 14.866], [-0.675, 3.864, 14.844], [-3.918, 2.936, 16.691], [1.416, 1.456, 16.712], [-2.597, 7.5, 16.774], [-1.238, 2.181, 16.741], [-7.121, 6.166, 16.791], [-9.984, 6.902, 16.812], [-1.851, 4.888, 16.786], [-5.259, 8.315, 16.82], [-7.997, 8.834, 16.822], [3.398, 3.431, 16.798], [0.818, 4.269, 16.877], [-4.552, 5.525, 16.958], [-6.37, 9.311, 19.1], [-5.03, 3.962, 19.079], [0.309, 2.604, 19.021], [-5.691, 6.654, 19.109], [-0.331, 5.316, 19.06], [-11.06, 7.958, 19.04], [-8.369, 7.294, 19.084], [-3.004, 5.985, 19.124], [2.332, 4.621, 19.067], [-3.678, 8.642, 19.112], [-2.362, 3.312, 19.045], [-9.072, 9.958, 19.103], [-6.841, 7.752, 21.354], [-1.48, 6.417, 21.307], [-0.146, 1.063, 21.283], [-6.166, 5.076, 21.357], [-0.813, 3.734, 21.275], [-7.509, 10.429, 21.306], [-4.184, 7.094, 21.37], [1.208, 5.735, 21.276], [-9.525, 8.422, 21.313], [-4.815, 9.778, 21.343], [-3.489, 4.408, 21.316], [1.83, 3.06, 21.305], [-7.314, 6.217, 23.635], [-1.947, 4.868, 23.519], [3.389, 3.544, 23.508], [-2.621, 7.546, 23.571], [-1.276, 2.183, 23.52], [-7.976, 8.872, 23.567], [-5.308, 8.204, 23.603], [-3.955, 2.844, 23.49], [1.391, 1.545, 23.547], [-4.629, 5.532, 23.593], [0.728, 4.204, 23.559], [-9.972, 6.893, 23.552]]}, "structure_relaxed_in_r2scan": {"lattice_angstrom": [[4.013, 4.013, 0.0], [-12.04, 8.027, 0.0], [-5.71, 1.333, 39.606]], "species": ["Cu", "Pt", "Pt", "Pt", "Pt", "Pt", "Cu", "Pt", "Pt", "Cu", "Pt", "Pt", "Ge", "Ge", "Ge", "Pt", "Pt", "Ge", "Pt", "Pt", "Pt", "Ge", "Pt", "Pt", "Pt", "Pt", "Ge", "Pt", "Ge", "Ge", "Ge", "Pt", "Ge", "Ge", "Ge", "Ge", "Pt", "Ge", "Pt", "Ge", "Ge", "Ge", "Ge", "Ge", "Ge", "Ge", "Ge", "Ge", "Ge", "Ge", "Ge", "Ge", "Ge", "Ge", "Ge", "Ge", "Ge", "Ge", "Ge", "Ge", "Ge", "Ge", "Ge", "Ge", "Ge", "Ge", "Ge", "Ge", "Ge", "Ge", "Ge", "Ge", "Ge", "Ge", "Ge", "Ge", "Ge", "Ge", "Ge", "Ge", "Ge", "Ge", "Ge", "Ge", "Ge", "Ge", "Ge", "Ge", "Ge", "Ge", "Ge", "Ge", "Ge", "Ge", "Ge", "Ge", "Ge", "Ge", "Pt", "Pt", "Ge", "Pt", "Ge", "Ge", "Pt", "Ge", "Ge", "Pt", "Ge", "Pt", "Pt", "Pt", "Pt", "Pt", "Pt", "Pt", "Pt", "Ge", "Pt", "Ge", "Ge", "Ge", "Ge", "Pt", "Pt", "Pt", "Pt", "Pt", "Cu", "Pt", "Pt", "Pt", "Pt", "Cu", "Cu", "Pt", "Pt", "Pt", "Pt", "Pt", "Pt", "Pt", "Pt", "Pt", "Pt", "Pt", "Pt", "Cu", "Cu", "Cu", "Pt", "Pt", "Pt", "Pt", "Pt", "Pt", "Pt", "Pt", "Pt", "Pt", "Pt", "Pt", "Pt", "Pt", "Pt", "Pt", "Pt", "Pt", "Pt", "Pt", "Pt"], "cartesian_positions_angstrom": [[-7.462, 4.752, -13.99], [-6.146, 9.466, -13.897], [-10.771, 8.082, -13.907], [0.632, 2.679, -13.928], [-5.509, 6.762, -13.948], [-1.37, 0.626, -13.917], [-2.119, 3.349, -13.902], [-4.768, 4.104, -13.9], [-8.143, 7.412, -13.757], [-8.837, 10.016, -14.008], [-2.835, 6.126, -13.769], [-0.218, 5.346, -13.784], [-8.711, 6.104, -11.766], [-0.089, 3.733, -11.893], [-4.438, 3.002, -11.855], [-2.351, 1.69, -11.765], [-7.631, 10.502, -11.766], [-4.258, 6.77, -11.851], [0.358, 1.216, -11.619], [-6.232, 5.22, -11.627], [-6.359, 8.09, -11.551], [-9.51, 9.435, -10.602], [-8.528, 7.449, -9.577], [-2.372, 6.755, -10.421], [3.184, 3.562, -9.454], [0.096, 3.901, -9.372], [-1.245, 1.917, -9.561], [-3.637, 2.62, -9.523], [-6.165, 5.873, -9.232], [-6.699, 10.531, -9.417], [-2.347, 4.654, -9.149], [-6.02, 8.31, -8.752], [-3.97, 8.945, -7.674], [-5.695, 3.442, -8.135], [-7.91, 8.217, -7.207], [3.116, 4.002, -7.041], [-3.946, 6.511, -7.982], [0.571, 3.982, -6.966], [-3.656, 3.92, -7.056], [-0.033, 1.947, -5.73], [-7.999, 6.257, -5.655], [-8.079, 10.134, -5.709], [0.011, 6.002, -5.654], [-4.007, 5.803, -5.626], [-6.02, 10.033, -4.257], [-2.007, 6.02, -4.257], [-6.02, 6.02, -4.257], [2.007, 2.007, -4.257], [-2.007, 2.007, -4.257], [-10.033, 8.027, -2.838], [-2.007, 8.027, -2.838], [-6.02, 8.027, -2.838], [2.007, 4.013, -2.838], [-2.007, 4.013, -2.838], [-4.013, 8.027, -1.419], [0.0, 4.013, -1.419], [-4.013, 4.013, -1.419], [-8.027, 8.027, -1.419], [4.013, 4.013, -1.419], [-8.027, 6.02, 0.0], [0.0, 6.02, 0.0], [-4.013, 6.02, 0.0], [-8.027, 10.033, 0.0], [0.0, 2.007, 0.0], [-2.007, 6.02, 1.419], [2.007, 2.007, 1.419], [-2.007, 2.007, 1.419], [-6.02, 6.02, 1.419], [-6.02, 10.033, 1.419], [-2.007, 8.027, 2.838], [2.007, 4.013, 2.838], [-2.007, 4.013, 2.838], [-6.02, 8.027, 2.838], [-10.033, 8.027, 2.838], [0.0, 4.013, 4.257], [-8.027, 8.027, 4.257], [4.013, 4.013, 4.257], [-4.013, 4.013, 4.257], [-4.013, 8.027, 4.257], [-0.036, 6.017, 5.69], [-8.03, 10.045, 5.696], [0.001, 2.011, 5.653], [-4.057, 6.025, 5.68], [-8.017, 6.006, 5.705], [-1.997, 2.038, 7.05], [-10.057, 10.038, 7.101], [-6.014, 10.046, 7.125], [-2.078, 5.978, 7.106], [-6.03, 5.964, 7.177], [1.966, 4.059, 8.453], [-6.062, 8.029, 8.556], [-10.056, 8.055, 8.56], [-5.859, 3.906, 8.603], [-2.118, 3.97, 8.601], [-0.032, 4.728, 9.81], [-3.994, 7.94, 9.872], [-0.087, 0.096, 9.887], [-8.048, 8.325, 10.044], [-3.983, 3.335, 10.182], [-0.125, 2.344, 10.736], [-3.725, 5.631, 10.796], [-8.1, 10.311, 11.423], [-1.586, 6.27, 11.846], [-2.258, 2.417, 11.789], [-4.02, 8.97, 12.065], [1.693, 2.314, 12.28], [-5.488, 7.043, 12.354], [-7.809, 7.725, 12.48], [-5.945, 10.554, 12.376], [0.054, 4.517, 12.47], [-5.103, 4.58, 12.734], [-10.034, 8.578, 14.033], [-2.301, 2.131, 14.193], [-7.715, 10.208, 14.273], [-1.467, 6.218, 14.33], [1.745, 3.271, 14.544], [-4.494, 6.674, 14.632], [-6.816, 4.577, 14.574], [-8.917, 5.898, 14.584], [-3.421, 4.377, 14.71], [-0.245, 0.708, 14.832], [-6.831, 7.893, 14.854], [-0.598, 3.865, 14.847], [-3.879, 2.932, 16.671], [1.451, 1.442, 16.732], [-2.569, 7.476, 16.75], [-1.188, 2.163, 16.742], [-7.122, 6.144, 16.679], [-9.937, 6.856, 16.814], [-1.809, 4.88, 16.774], [-5.224, 8.253, 16.829], [-7.971, 8.801, 16.798], [3.435, 3.399, 16.834], [0.857, 4.24, 16.905], [-4.528, 5.498, 16.972], [-6.372, 9.311, 19.069], [-5.03, 3.947, 19.039], [0.33, 2.606, 19.011], [-5.699, 6.654, 19.061], [-0.314, 5.32, 19.036], [-11.044, 7.949, 19.03], [-8.363, 7.288, 19.03], [-2.992, 5.986, 19.092], [2.359, 4.629, 19.049], [-3.669, 8.648, 19.033], [-2.35, 3.311, 18.987], [-9.056, 9.939, 19.08], [-6.862, 7.774, 21.279], [-1.494, 6.436, 21.259], [-0.15, 1.098, 21.244], [-6.179, 5.102, 21.269], [-0.83, 3.762, 21.218], [-7.517, 10.459, 21.258], [-4.2, 7.116, 21.285], [1.208, 5.772, 21.222], [-9.543, 8.449, 21.271], [-4.821, 9.799, 21.266], [-3.506, 4.431, 21.251], [1.815, 3.104, 21.255], [-7.352, 6.243, 23.524], [-1.986, 4.907, 23.443], [3.353, 3.59, 23.433], [-2.663, 7.58, 23.468], [-1.321, 2.229, 23.449], [-8.0, 8.922, 23.471], [-5.343, 8.237, 23.498], [-3.993, 2.888, 23.411], [1.341, 1.585, 23.471], [-4.669, 5.582, 23.511], [0.692, 4.254, 23.485], [-10.007, 6.935, 23.475]]}}], "notes_on_the_results": {"notes": ["the chemical potentials given are in the middle of the range that the two crystals allow; the search could add or remove atoms at those, as if from a reservoir, and the interface energy includes what that gained; had the two crystals been their only source, with pure elements left over, the same cells would give about −0.9 J/m², or less if those elements reacted in turn", "at hole barriers under 0.02 eV the Fermi level is inside r²SCAN's own valence band, whose holes may hold the barrier up", "in its cell the two crystals have mixed, so the interface isn't abrupt: the barrier there is that of the mixed layer found, and not of the contact's own crystal and face, and the interface energy includes the heat of that reaction, as far as this thin cell and short search let it go"]}, "run_times": ["structure search with the learned potential PET-MAD, 2 runs (121 to 171 atoms): 651 to 913 s each on 16 vCPUs (AMD EPYC, Intel Xeon).", "r²SCAN relaxation in our DFT code (171 atoms): 417 s on 16 vCPUs (AMD EPYC).", "r²SCAN single point in our DFT code (171 atoms): 378 s on 60 vCPUs (AMD EPYC)."]}